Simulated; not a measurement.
{"formula": "SrNiGeSi2", "space_group": "I4mm", "property": "optical response and colour of a metal", "method": {"name": "r²SCAN", "program": "dft", "known_error": "In our tests on 21 metals, its reflectance near 633 nm missed the measured one by 4 percentage points in the median, but by 19 to 28 in copper, TiN and AuAl₂, and in an earlier test by 38 in VN."}, "notes": ["The spectrum is that of independent particles, without local fields or spin–orbit coupling. The free electrons' damping isn't calculated, but taken as 0.1 eV. The transitions between bands are smeared by 0.1 eV, and their lifetimes, which would smooth peaks and dips, are left out.", "A reflectance is a flat surface's at normal incidence, and the colour is that of its mirror reflection in daylight. They and ε are means over polarisations. The film is free-standing and has that mean ε, and the sunlight is AM1.5G. The sphere is far smaller than the wavelength, and a value for a range is a mean over photon energy. The dip is the lowest clear local minimum from 390 to 750 nm, and its place is only rough.", "The lowest plasmon is taken as the first energy at which ε₁ rises through zero with an ε₂ under 2, or under 5 if that zero is sharp. The strongest peak of energy loss can lie far higher. Over 8 eV ε₁ often grazes zero, so the plasmon can be many eV wide, and another zero could have counted. Its energy hasn't been tested against measurement."], "structure": {"cell": {"a": 4.214, "c": 9.952}, "sites": [["Sr", "2a", 0, 0, 0], ["Ni", "2a", 0, 0, 0.3464], ["Ge", "2a", 0, 0, 0.5922], ["Si", "4b", 0, 0.5, 0.2501]], "relaxed_in": "r²SCAN", "starting_structure": "a calculated one from the Open Quantum Materials Database"}, "values": {"unscreened_plasma_energy_of_free_electrons_eV": 4.62, "least_unscreened_plasma_energy_over_polarisations_eV": 3.55, "polarisation_of_plasmon_and_onset": "across c", "lowest_plasmon_eV": 15.46, "interband_onset_eV": null, "reflectance_percent": {"450 nm": 56, "550 nm": 51, "633 nm": 49, "650 nm": 49}, "permittivity_at_633_nm": {"ε1": 4.6, "ε2": 17}, "dip_in_reflectance": {"wavelength_nm": 630, "reflectance_percent": 49}, "interband_ε2": {"0.5 eV": 72, "0.75 eV": 37, "1 eV": 38, "1.25 eV": 21, "1.5 eV": 15, "2 eV": 17, "3 eV": 17, "5 eV": 11}, "colour_CIELAB": {"L*": 77, "a*": 0, "b*": -4, "C*": 4}, "sunlight_absorbed_by_an_opaque_piece_percent": 42, "daylight_through_a_10_nm_film_percent": 23, "width_of_hyperbolic_range_eV": 0.0, "absorption_of_a_small_sphere_in_water_um2_per_um3": {"400 to 700 nm": 13, "700 to 1350 nm": 5.7}, "mean_interband_ε2_from_800_to_2500_nm": 33}, "ground_state": {"method": "r²SCAN", "program": "dft", "energy_above_hull_meV_per_atom": 58, "magnetic_order": "none"}, "notes_on_the_results": {"notes": ["The free electrons' plasma energy is 4.62 eV (5.1 across c and 3.6 along c). The plasmon is given for light polarised across c, where the crystal conducts best. That polarisation's ε₁ first rises through zero at 1.91 eV, but with an ε₂ of 17 that is too damped to count as a plasmon. The lowest zero that is sharp, or has little loss, is the plasmon at 15.46 eV.", "Up to 8 eV, the mean ε₂ of the transitions between bands has a local peak of 20 at 2.5 eV. For light polarised across c, the ε₂ of the transitions between bands is already over 1 at 0.3 eV, the lowest energy that is looked at, so no onset is given. A clear window, in which it stays under 1 just above the plasmon, is looked for only where the plasmon lies under 5 eV.", "At 633 nm, depending on the polarisation, it reflects 51% across c and 47% along c, a contrast of 4 points.", "The absorption of a small sphere of it in water has no strong, clear peak between 0.5 and 5 eV, but rises to 49 μm² per μm³ by 5 eV. The sphere's plasmon needs ε₁ near −3.5 and a small ε₂.", "From 0.81 eV to 1.91 eV, ε₁ is negative for one polarisation and positive for another, and that is the widest of several such stretches. But to count as hyperbolic it has to be larger in size than ε₂ in both, and no such range is 0.05 eV wide. Within that stretch it comes nearest at 1.38 eV, where ε is −16 + 20i across c and 9.1 + 11i along c."]}, "run_times": {"this_property": ["r²SCAN single point with independent-particle optics (5 atoms, 600 k-points, 63 bands, k·p interpolation between the k-points): 39 s on 4 vCPUs (AMD EPYC)."]}}